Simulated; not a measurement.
{"formula": "Ba2IrCu", "space_group": "Amm2", "property": "relaxed structure and formation energy", "method": {"name": "r²SCAN", "program": "our DFT code", "known_error": "On alloys and other crystals with few anions or none in our tests, it missed measured formation enthalpies by 0.05 eV per atom and volumes by 1.5% on average. Its competing phases and elements may have used any of our builds. Put on one zero, their energies agreed within 0.13 meV per atom in nine of ten, but about one magnetic run in fifty ended in another state."}, "notes": ["A learned potential took the relaxation's first steps, and DFT finished it. No distortion of lower symmetry was looked for, except any that an order of spins or orbitals brings, so the crystal may be unstable against one.", "The values with spin–orbit coupling rest on a further run, with no atom moved. All the others leave it out. In our tests on six compounds, our DFT code and VASP differed by 0.01 eV per atom on average in the coupling's effect on the formation energy.", "The hull is built from a list of measured and predicted phases of these elements, in the same method. Most of those were relaxed by a learned potential and then loosely by DFT, which in a few left the potential's cell as it was.", "In our tests the cohesive energies of 22 transition metals missed by 0.4 eV per atom on average, and a compound carries its elements' errors in proportion.", "The states at the Fermi level are averaged over about 0.1 eV.", "A label such as Ba1 counts that element's sites, in the structure's order.", "The formation energy is relative to bcc Ba, fcc Ir and fcc Cu."], "structure": {"cell": {"a": 4.663, "b": 4.725, "c": 10.772}, "sites": [["Ba", "2a", 0, 0, 0], ["Ba", "2b", 0.5, 0, 0.2904], ["Ir", "2a", 0, 0, 0.6793], ["Cu", "2b", 0.5, 0, 0.605]], "relaxed_in": "r²SCAN", "before_relaxation": {"source": "a calculated one from the Alexandria database", "space_group": "Amm2", "cell": {"a": 4.591, "b": 4.669, "c": 11.466}, "sites": [["Ba", "2a", 0, 0, 0], ["Ba", "2b", 0.5, 0, 0.2834], ["Ir", "2a", 0, 0, 0.6865], ["Cu", "2b", 0.5, 0, 0.5969]]}}, "values": {"formation_energy_eV_per_atom": -0.129, "energy_above_hull_meV_per_atom": 68, "cohesive_energy_eV_per_atom": 3.9, "band_gap_eV": 0.0, "states_at_fermi_level_per_eV_per_atom": 0.24, "unenhanced_sommerfeld_coefficient_mJ_per_K2_per_mol_of_atoms": 0.57, "density_g_per_cm3": 7.42, "volume_Å3_per_atom": 29.66, "magnetic_order": "none", "formation_energy_with_spin_orbit_eV_per_atom": -0.11, "band_gap_with_spin_orbit_eV": 0.0, "states_at_fermi_level_with_spin_orbit_per_eV_per_atom": 0.35, "dimensions_of_bonding": 3, "is_polar": true, "nearest_neighbours_Å": {"Ir–Cu": 2.46, "Ba–Ir": 3.05, "Ba–Cu": 3.09}, "neighbours": {"Ba1": "3 Ir (2 at 3.05 and 1 at 3.45 Å, the nearest two 101° apart), 4 Cu at 3.51 Å and 6 Ba (2 at 3.90 and 4 at 4.01 Å)", "Ba2": "3 Cu (2 at 3.09 and 1 at 3.39 Å), 4 Ir at 3.53 Å and 6 Ba (2 at 3.90 and 4 at 4.01 Å)", "Ir": "2 Cu at 2.46 Å (142° apart) and 7 Ba (2 at 3.05, 1 at 3.45 and 4 at 3.53 Å)", "Cu": "2 Ir at 2.46 Å (142° apart) and 7 Ba (2 at 3.09, 1 at 3.39 and 4 at 3.51 Å)"}, "lowest_mixture_of_other_formulas": [{"formula": "Ba8Ir7", "space_group": "P-6m2", "share_of_atoms": 0.389, "formation_energy_eV_per_atom": -0.312, "structure_is_from": "our own calculations"}, {"formula": "Ba4Ir", "space_group": "Cmmm", "share_of_atoms": 0.341, "formation_energy_eV_per_atom": -0.211, "structure_is_from": "OQMD"}, {"formula": "BaCu13", "space_group": "Fm-3c", "share_of_atoms": 0.269, "formation_energy_eV_per_atom": -0.011, "structure_is_from": "the Materials Project"}], "energy_above_that_mixture_meV_per_atom": 68}, "notes_on_the_results": {"notes": ["Another structure of this formula, one from OQMD in space group R3m, lies 61 meV per atom below the crystal. That structure has a formation energy of −0.190 eV per atom and 35.3 Å³ per atom, and is listed with 4 atoms in its primitive cell. On its own mesh of k-points, that structure's gap is zero in r²SCAN.", "No lower state came from starting with parallel or opposed spins.", "It has no gap, as the valence and conduction bands overlap, by at least 0.50 eV.", "With spin–orbit coupling it has no gap, as the valence and conduction bands overlap by at least 0.55 eV. Without it there is none, as they overlap by at least 0.50 eV. The two overlaps come from different k-points, so a change in them needn't all be the coupling's."]}, "run_times": {"relaxation_and_ground_state": ["The learned potential PET-MAD, first guess at the structure, which DFT may not use (4 atoms): 8 s on 4 vCPUs (AMD EPYC).", "Our DFT code, r²SCAN single point, 9 runs: from 8 s (4 atoms, 256 k-points, light settings) to 65 s (8 atoms, 128 k-points, spin-polarised, light settings) on 4 vCPUs (Intel Xeon), summing to 5.1 min.", "Our DFT code, r²SCAN relaxation (4 atoms, 320 k-points, 7 steps): 25 s on 4 vCPUs (Intel Xeon).", "Our DFT code, r²SCAN relaxation (4 atoms, 1,792 k-points, 6 steps): 55 s on 16 vCPUs (Intel Xeon).", "Our DFT code, r²SCAN single point with band energies, 2 runs (4 atoms, 420 k-points): 25 s (bands at 14 k-points) and 44 s (bands at 302 k-points) on 4 vCPUs (Intel Xeon).", "Our DFT code, r²SCAN single point with band energies (4 atoms, 420 k-points, bands at 996 k-points): 29 s on 16 vCPUs (Intel Xeon).", "Our DFT code, r²SCAN single point with density of states (4 atoms, 1,296 k-points): 90 s on 4 vCPUs (Intel Xeon).", "Our DFT code, r²SCAN+SOC single point with density of states (4 atoms, 1,296 k-points): 31 s on 16 vCPUs (Intel Xeon).", "Our DFT code, r²SCAN+SOC single point with band energies (4 atoms, 1,296 k-points, bands at 13 k-points): 50 s on 16 vCPUs (Intel Xeon).", "Together these used 77 vCPU-minutes."]}}